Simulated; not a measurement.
{"formula": "NaPb2NpBr8", "space_group": "P2/m", "property": "magnetic ground state among collinear orders", "method": {"name": "r²SCAN+U (U = 1 eV on Np)", "program": "dft", "known_error": "Our tests don't give its error for the magnetic order of a compound of Np or Pu, and it can choose the wrong order, or give one to a crystal that really has none."}, "notes": ["The moments are spins alone, and a site's is that within a sphere whose radius is about 0.4 of its atom's shortest bond.", "The values with spin–orbit coupling rest on a further run, with no atom moved and the spins started along c. All the others leave it out. A small change in an actinide's spin doesn't show that the coupling matters little.", "The moments on neptunium are the spins alone, without the orbital moment, which opposes the spin and is usually as large or larger. The real moments on neptunium, and their order, may be quite different, or they may vanish.", "With spin–orbit coupling a gap in r²SCAN+U is usually too narrow, so it needn't be nearer the real one than the gap without."], "caution": "Some of these results are doubtful; see the notes after them.", "values": {"magnetic_order": "ferromagnetic", "kind_of_order_is_decided_in_this_method": false, "net_moment_μB_per_formula_unit": 4.0, "magnetisation_T": 0.11, "site_moments_μB": {"Np": 3.78}, "with_spin_orbit": {"sizes_of_spin_moments_μB": {"Np": 3.65}, "net_spin_moment_μB_per_formula_unit": 3.88}, "without_it_on_the_same_k_points": {"sizes_of_spin_moments_μB": {"Np": 3.78}, "net_spin_moment_μB_per_formula_unit": 4.0}}, "structure": {"cell": {"a": 6.838, "b": 8.895, "c": 7.107, "beta": 90.44}, "sites": [["Na", "1a", 0, 0, 0], ["Pb", "2l", 0.5, 0.2402, 0.5], ["Np", "1b", 0, 0.5, 0], ["Br", "2m", 0.2554, 0, 0.6571], ["Br", "2n", 0.2415, 0.5, 0.6635], ["Br", "4o", 0.2413, 0.2569, 0.1483]], "relaxed_in": "r²SCAN+U (U = 1 eV on Np)", "starting_structure": "a calculated one from the Alexandria database"}, "ground_state": {"method": "r²SCAN+U", "program": "dft", "energy_above_hull_meV_per_atom": 32}, "notes_on_the_results": {"notes": ["The lowest orders that were compared lie within 1 meV per magnetic atom of each other, so in this method the crystal would order only below about 10 K, if at all, unless other pairs of spins couple more strongly.", "The magnetic order is undecided, since the lowest states are too close to rank with confidence. One of them has opposed spins and no net moment, and the values are for another.", "This is the lowest state found from eight collinear starts. With the full k-points, and relaxed only where that promised a gain, the best other state, in which the share of Np–Np pairs that are opposed is all at 6.84 Å, all at 7.11 Å and none at 8.90 Å, lies within 0.1 meV per Np of it.", "The electrons with a U may settle in several states, and this is the lowest that a search found in this cell."]}}